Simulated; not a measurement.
{"formula": "AgPtF6", "space_group": "C2/c", "property": "Bader charges", "method": {"name": "r²SCAN, with Bader's analysis of the density", "program": "our DFT code", "known_error": "In our tests on over 100 crystals, our DFT code's and VASP's mean charges of an element differed by 0.01 e in the median, and by about 0.3 e at most, in perchlorates, where our DFT code's match a calculation with all the electrons."}, "notes": ["A Bader charge is not an oxidation state: in a salt it's usually smaller, and in an alloy it also counts how the atoms share the space.", "Our own script averages the atoms' charges, and gives any maximum of the density on a bond between two like atoms of a non-metal or metalloid to those atoms.", "The values leave out spin–orbit coupling.", "The remaining notes are on the crystal's structure and ground state.", "r²SCAN can choose the wrong magnetic order, or give one to a crystal that really has none."], "caution": "The crystal's structure or ground state is in some doubt; see the notes after the results.", "structure": {"cell": {"a": 4.937, "b": 8.84, "c": 9.95, "beta": 95.88}, "sites": [["Ag", "4e", 0, 0.3196, 0.25], ["Pt", "4a", 0, 0, 0], ["F", "8f", 0.1266, 0.1581, 0.8881], ["F", "8f", 0.1639, 0.1459, 0.3872], ["F", "8f", 0.1661, 0.4964, 0.88]], "relaxed_in": "r²SCAN", "starting_structure": "a calculated one from the Alexandria database"}, "values": {"mean_charges_e": {"Ag": 1.28, "Pt": 2.1, "F": -0.56}, "mean_basin_volumes_Å3": {"Ag": 15.6, "Pt": 11.9, "F": 13.4}}, "ground_state": {"method": "r²SCAN", "program": "our DFT code", "energy_above_hull_meV_per_atom": 8, "magnetic_order": "antiferromagnetic", "kind_of_order_is_decided_in_this_method": false}, "notes_on_the_results": {"notes": ["The remaining notes are on the crystal's structure and ground state.", "The crystal's relaxation began in space group P-31c with 16 atoms in the primitive cell, and didn't keep that symmetry.", "The crystal lies 8 meV per atom above another structure of this formula, one built by analogy with a form of CuPtF₆, in space group P-1.", "The magnetic order is undecided, since the states that were compared may fill their orbitals differently.", "Against the structure on which the magnetic orders were first compared, the lowest one's relaxation strains the crystal by up to 6.1% and shifts atoms by up to 0.16 Å.", "The ground state's band edges weren't searched for again with spin–orbit coupling, so its gap with that may be too wide.", "Without a U, the gap in r²SCAN of a compound with moments on an open d shell can be several times too narrow."]}, "run_times": {"this_property": ["Our DFT code, r²SCAN single point with Bader charges (32 atoms, 250 k-points, spin-polarised): 79 s on 16 vCPUs (AMD EPYC)."]}}